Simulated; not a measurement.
{"formula": "ZnGa2SiAs4", "space_group": "I-42m", "property": "band gap", "method": {"name": "HSE06, without phonons or spin–orbit coupling, but for the values that name the coupling", "program": "dft", "known_error": "In our tests on 150 semiconductors to which it gave 1 to 4 eV, HSE06 missed the measured gap by 0.3 eV on average, and was up to about 1 eV too narrow in ionic ones."}, "notes": ["In our tests on 16 gaps under 4 eV, HSE06 with the coupling was 0.2 eV narrower than measured on average, and it can be 1 eV narrower in an ionic crystal."], "values": {"band_gap_eV": 1.69, "gap_type": "direct", "valence_top_at": "Γ", "conduction_bottom_at": "Γ", "least_direct_gap_eV": 1.69, "band_gap_with_spin_orbit_eV": 1.61}, "structure": {"cell": {"a": 5.638, "c": 11.122}, "sites": [["Zn", "2a", 0, 0, 0], ["Ga", "4d", 0, 0.5, 0.25], ["Si", "2b", 0, 0, 0.5], ["As", "8i", 0.2435, 0.2435, 0.3781]], "relaxed_in": "r²SCAN", "starting_structure": "a calculated one from the Alexandria database"}, "ground_state": {"method": "r²SCAN", "program": "dft", "energy_above_hull_meV_per_atom": 1, "band_gap_eV": 1.28, "magnetic_order": "none"}, "notes_on_the_results": {"notes": ["The gap with spin–orbit coupling is HSE06's, less the 0.08 eV that the coupling takes from the gap in r²SCAN on this structure."]}, "run_times": {"this_property": ["HSE06 single point with band energies (8 atoms, 5×5×5 k-mesh, bands at 3 k-points): 89 s on 16 vCPUs (AMD EPYC).", "r²SCAN+SOC single point with band energies (8 atoms, 75 k-points, with a search for the band edges): 52 s on 16 vCPUs (AMD EPYC).", "Together these used 38 vCPU-minutes.", "Of these, the runs added for a study of the band edges with spin–orbit coupling used 14 vCPU-minutes."]}}